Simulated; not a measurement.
{"formula": "Ba2Ca(BO3)2", "space_group": "C2/m", "property": "point defect", "of": {"defect": "La on Ca's site"}, "method": {"name": "r²SCAN supercell at one k-point, searched from several starting structures in PBEsol, corrected for its size, and set against HSE06's band edges", "program": "VASP 6.6.1, with our DFT code for the band edges and the permittivity, and pydefect 0.10.1 for the correction", "known_error": "Twenty donors' levels were 0.15 eV from measured ones on average, but the seven deeper than 0.1 eV were 0.4 off and the worst 1.4; formation energies were 0.5 eV off for Schottky and Frenkel pairs, nearly all in halides, and a like calculation of neutral oxygen vacancies was 0.8 eV off."}, "notes": ["Charges from +1 to −1 were calculated, in a supercell of 66 atoms whose images lie 9.7 Å apart. There, at one mean-value k-point, away from Γ, VASP relaxed eleven defect structures with PBEsol, and then, with r²SCAN, the best at each charge that the defect held. A relaxation stops, often at its first step in the second functional, once it is predicted to gain under 4 meV more in the first or 8 meV in the second, and that gain is counted. One that runs out of steps may have up to 50 meV left. The size correction (after Kumagai and Oba) uses a static permittivity of 10.9 to 13.0 by axis.", "Where La has a partly filled d or f shell, its levels are less sure, since r²SCAN misplaces such a shell.", "The remaining notes are on the crystal's structure and ground state.", "The gap in r²SCAN is typically 20 to 30% too narrow, by our tests."], "caution": "Some of these results are doubtful; see the notes after them.", "values": {"host_band_gap_eV": 5.9, "stable_charges": [1, 0], "further_charges_may_be_stable": true, "transition_levels": [{"charges": "+1/0", "above_valence_band_eV": null, "below_conduction_band_eV": null}], "formation_energy_with_fermi_level_at_valence_band_top_eV": {"+1": -3.49, "0": null}, "formation_energy_with_fermi_level_in_mid_gap_eV": -0.55, "growth_for_these_energies": {"favours_the_defect": "most", "chemical_potentials_from_elements_at_0_K_eV": {"La": -2.16, "Ca": -2.22}, "in_equilibrium_with": ["solid Ba₃(BO₃)₂ from our own calculations", "solid LaB₆ from the Materials Project", "solid LaBO₃ from the Materials Project", "solid La₂₆O₂₇(BO₃)₈ from the Materials Project"]}, "unpaired_electrons": {"+1": 0, "0": 1}}, "structure": {"cell": {"a": 9.674, "b": 5.446, "c": 6.64, "beta": 119.52}, "sites": [["Ba", "4i", 0.2115, 0, 0.6843], ["Ca", "2a", 0, 0, 0], ["B", "4i", 0.4371, 0, 0.2449], ["O", "4i", 0.2771, 0, 0.1763], ["O", "8j", 0.0176, 0.2805, 0.2733]], "relaxed_in": "r²SCAN", "starting_structure": "a measured one from the Crystallography Open Database"}, "ground_state": {"method": "r²SCAN", "program": "our DFT code", "energy_above_hull_meV_per_atom": 0, "magnetic_order": "none"}, "notes_on_the_results": {"notes": ["Aligned by the mean electrostatic potential, HSE06's valence-band top lies 0.82 eV below r²SCAN's, and its conduction-band bottom 0.34 eV above r²SCAN's, whose gap is 4.73 eV with the supercell's settings. Unless it is said below, a deep level stays put while those edges move, so its depth changes by that edge's shift.", "At a charge of +1, it has 6 O at 2.37 Å, where Ca had 6 O at 2.32 Å. At a charge of 0, with one unpaired electron and 35% of the atoms' spin on one La, it has 6 O at 2.37 to 2.46 Å, where Ca had 6 O at 2.32 Å. At a charge of −1, it has 6 O at 2.40 to 2.53 Å, where Ca had 6 O at 2.32 Å, and lies 0.3 Å off the site.", "The following capture's numbers are only for information, and aren't settled, since the energy of one of its two charges isn't. At a charge of 0 the defect can capture a hole from the valence-band top, which frees 5.06 eV. The atoms then move, by 3.6 amu^½ Å in mass-weighted distance, and give 1.11 eV to phonons, so the emission peaks at 3.95 eV. Of that relaxation, 0.39 eV is the correction for the cell's size, mostly for the ions' polarisation beyond it. The motion and its forces are only those within the cell. By the forces that set off that motion, the phonons' mean energy is 68 meV, and so the Huang–Rhys factor is 16. That makes the band 0.64 eV wide at half its height in the cold, and 0.69 eV at 300 K. The two states' parabolas cross 3.5 eV up, which is the classical barrier to capture without light. Any error in HSE06's gap passes into these energies.", "At a charge of 0 the electron settles on La, whose empty 4f levels r²SCAN puts too low, so that charge's energy and levels aren't settled. Whether a charge more negative than 0 is stable isn't known, since that turns on an energy that this method can't give.", "These numbers aren't settled, and are only for information. With the Fermi level at the valence-band top, the formation energy came out at 1.57 eV at a charge of 0 and 7.02 eV at −1. Counted from the valence-band top, the runs put the level (+1/0) at 5.06 eV and the level (0/−1) at 5.45 eV.", "O₂ is taken as no richer than at 1000 K and 1 bar, and all else is at 0 K. With the Fermi level less than 3.49 eV above the valence-band top its energy is below zero, so it would form until it had pushed the Fermi level back.", "Only the nearest neighbours are listed, so longer bonds may be left out. HSE06 often makes so wide a gap too narrow, by a few tenths of an eV or, in the widest, by over 2 eV, so levels may lie further from one edge or both than is given, and one just inside the true gap may be missed. The edges' error also passes into the formation energies of charged states, and of those with a shallow or localised carrier."]}, "run_times": {"this_property": ["Our DFT code, r²SCAN single point (11 atoms, 60 k-points): 13 s on 4 vCPUs (AMD EPYC).", "Our DFT code, HSE06 single point (11 atoms, 36 k-points): 19 s on 16 vCPUs (AMD EPYC).", "Our DFT code, r²SCAN single point with band energies (11 atoms, 135 k-points, bands at 4 k-points): 17 s on 4 vCPUs (AMD EPYC).", "Our DFT code, r²SCAN DFPT Γ-point phonons, permittivity and Born charges with their ground state (11 atoms, 60 k-points, further k-points of its own for the field's response): 18 s on 16 vCPUs (AMD EPYC).", "pydefect, finite-size charge corrections, 12 runs: 2 to 4 s each on 4 vCPUs (AMD EPYC), summing to 27 s.", "Its runs, timed or not, include those on the perfect crystal, and any on an element, but not those behind its hull of competing phases."]}}